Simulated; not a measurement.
{"property": "binding energies and charge levels of a defect pair", "host": "silicon", "formula": "Si", "space_group": "Fd-3m", "defect": "In on a site of Si next to S on a site of Si", "symbol": "In_Si–S_Si", "method": "The defects' values and the gaps are calculated by DFT, and not measured. The main ones are the hybrid HSE06's, with r²SCAN's beside them where those were obtained. The program is the DFT code, a plane-wave PAW code, at 420 eV, with one mean-value k-point in each supercell. In every functional the cell is held at r²SCAN's lattice, and the host's sites and the distances between them are r²SCAN's. At each charge r²SCAN relaxed many starts in the small cell (sites, bonds made or broken, spins and random moves), and the best of those in the main cell. HSE06 then relaxed the best few at the charges that might be stable, with further starts where a carrier might settle on one atom. In the main cell the lowest states' energies add r²SCAN's change from that k-point to a 2×2×2 mesh. Charged cells have Kumagai and Oba's correction (Phys. Rev. B 89, 195205), by our own code, with the static permittivity. Band edges are the perfect crystal's in the same functional, a hybrid's from a coarse mesh plus r²SCAN's change to a fine one, and they aren't shifted to the measured gap. As a check of the size, r²SCAN's lowest structures were relaxed again in the large cell. There is no spin–orbit coupling, dispersion term or vibrational energy. Each run's spin is collinear and fixed. Open shells with no net spin were tried only on dangling bonds in a covalent crystal, or where some moments had turned over by themselves. Holes on separate anions were mostly tried only with parallel spins, so their net spin is undecided.", "known_error": "Against 60 measured levels of pairs, most of them in Si and none a deep one in an oxide, this method's HSE06 missed by 0.09 eV on average and by at most 0.42, so close levels or spins may be in the wrong order, and 14 of the 60 came out metastable or at or beyond a band's edge. Against 18 measured binding energies HSE06 missed by 0.21 eV on average and by at most 0.74, nearly always binding too strongly. Other functionals' values weren't checked against measurements. Levels in wide-gap oxides and nitrides are probably less sure, since they move with the share of exact exchange. The large cell moved about 95% of r²SCAN's levels and bindings by 0.09 eV or less, though it tends to move a layered host's further. Searching 61 defects again, with three times the random moves, found a lower state in HSE06 for 5 of them, by 0.2 to 0.5 eV, and at 7 of 183 stable charges.", "definitions": "The two parts are nearest neighbours of their kinds of site, and an interstitial lies beside its partner or on an atom beside it. A binding energy is the separate parts' energy less the pair's, so it's positive where they attract. At a fixed charge the parts share it in the cheapest way that their counted states allow, which may leave a hole (h⁺) or an electron (e⁻) to the crystal. At a given Fermi level each has its own stable charge, and electrons come and go at that level. A neutral defect is the lowest of its neutral state and its charged ones with their carriers given to the crystal, at the band's edge or self-trapped. Each charge has the lowest sites, shape and spin that were found for it, so a level may join states on unlike sites. Levels are thermodynamic. Stable charges, structures and unlabelled values are HSE06's. A level at or just beyond an edge is of a localised state, and may lie inside the real gap, above all where HSE06's is too narrow. Another functional's values are for the same charges, from its own valence band, and may lie outside its own gap. They're left out where no such state was obtained in it, or its lowest isn't counted. A state isn't counted if a carrier has over 30% of its weight spread on the far half of the atoms, so shallow, hydrogen-like levels are missing, and such a donor or acceptor shows as charged across the gap. Nor is one in which the host breaks down at an extreme charge, by joining its anions with more holes than the parts bring or by further atoms leaving their sites, though most that have a milder charge's shape do count, as do most pairs with v_O at +2. Such states weren't searched in full. A state's energy is its cell's less the perfect cell's, with its electrons exchanged at the valence band's top and no reservoir for its atoms. Its nearest atoms are in Å from its middle. An atom's moment is the spin in its share of the cell, which can be a neighbour's dangling bond's. A small v is a vacancy.", "notes_with_values_in_HSE06_unless_they_name_another_method": [], "band_gap_eV": {"HSE06": 1.14, "r2SCAN": 0.77}, "binding_energies": {"at_fixed_charge": [{"reaction": "In_Si(-1) + S_Si(+2) → In_Si–S_Si(+1)", "binding_eV": {"HSE06": 1.76, "r2SCAN": 1.72, "r2SCAN_in_the_large_cell": 1.72}}, {"reaction": "In_Si(-1) + S_Si(+1) → In_Si–S_Si(0)", "binding_eV": {"HSE06": 1.35, "r2SCAN": 1.32, "r2SCAN_in_the_large_cell": 1.33}}], "by_fermi_level_in_HSE06": [{"fermi_level": "the valence band's top", "reaction": "In_Si(0) + S_Si(+2) + e⁻ → In_Si–S_Si(+1)", "binding_eV": {"HSE06": 1.62}}, {"fermi_level": "mid-gap", "reaction": "In_Si(-1) + S_Si(+1) → In_Si–S_Si(+1) + e⁻", "binding_eV": {"HSE06": 1.72}}, {"fermi_level": "the conduction band's bottom", "reaction": "In_Si(-1) + S_Si(0) → In_Si–S_Si(0) + e⁻", "binding_eV": {"HSE06": 1.11}}], "between_neutral_defects_in_HSE06": {"binding_eV": {"HSE06": 2.12}, "with_their_carriers_in_the_crystal": []}, "further_apart_in_r2SCAN": {"charge": 1, "about": "Some pairings beyond nearest neighbours, on the nearest pair's kinds of site, each relaxed once at its spin, with no search. A negative energy means that it's bound more strongly.", "pairings": [{"sites_apart_Å": 3.85, "energy_above_the_nearest_pair_eV": {"r2SCAN": 1.09}}, {"sites_apart_Å": 4.52, "energy_above_the_nearest_pair_eV": {"r2SCAN": 1.23}}, {"sites_apart_Å": 5.45, "energy_above_the_nearest_pair_eV": {"r2SCAN": 1.3}}]}}, "stable_charges_in_HSE06": [1, 0], "charge_transition_levels": [{"transition": "(+1/0)", "above_valence_band_eV": {"HSE06": 0.95, "r2SCAN": 0.62, "r2SCAN_in_the_large_cell": 0.61}, "below_conduction_band_in_HSE06_eV": 0.2}], "parts_alone": {"In_Si": {"stable_charges_in_HSE06": [0, -1], "charge_transition_levels": [{"transition": "(0/-1)", "above_valence_band_eV": {"HSE06": 0.14}, "below_conduction_band_in_HSE06_eV": 1.01}]}, "S_Si": {"stable_charges_in_HSE06": [2, 1, 0], "charge_transition_levels": [{"transition": "(+2/+1)", "above_valence_band_eV": {"HSE06": 0.54, "r2SCAN": 0.22, "r2SCAN_in_the_large_cell": 0.22}, "below_conduction_band_in_HSE06_eV": 0.61}, {"transition": "(+1/0)", "above_valence_band_eV": {"HSE06": 0.91, "r2SCAN": 0.58, "r2SCAN_in_the_large_cell": 0.57}, "below_conduction_band_in_HSE06_eV": 0.24}]}}, "states": [{"method": "HSE06, with r²SCAN's change to the finer mesh in its energy", "charge": 1, "stable_for_fermi_levels_eV": [0.0, 0.95], "net_spin_μB": 0, "structure": "One In lies on a 4-fold site of Si, with 3 Si at 2.51 Å and 1 S at 2.73 Å. One S lies on a 4-fold site of Si, with 3 Si at 2.35 Å and 1 In at 2.73 Å. Those two atoms are 2.73 Å apart.", "energy_eV": {"HSE06": -5231.149}, "of_which_Kumagai_Oba_correction_eV": 0.141, "nearest_atoms": ["In -0.79 0.78 0.79", "S 0.79 -0.78 -0.79", "Si 2.07 -2.07 0.70", "Si 2.07 0.71 -2.07", "Si -0.71 -2.07 -2.07", "Si 0.80 2.16 2.16", "Si -2.16 2.16 -0.80", "Si -2.16 -0.80 2.16"]}, {"method": "HSE06, with r²SCAN's change to the finer mesh in its energy", "charge": 0, "stable_for_fermi_levels_eV": [0.95, 1.14], "net_spin_μB": 1, "structure": "One S lies on a 4-fold site of Si, with 3 Si at 2.37 to 2.39 Å and 1 In at 2.68 Å. One In lies on a 4-fold site of Si, with 3 Si at 2.51 Å and 1 S at 2.68 Å. Those two atoms are 2.68 Å apart. Its largest moments, in μB, are 0.14 on Si, 0.12 on Si and 0.12 on Si.", "energy_eV": {"HSE06": -5230.201}, "of_which_Kumagai_Oba_correction_eV": 0, "nearest_atoms": ["S -0.77 -0.77 0.77", "In 0.77 0.77 -0.77", "Si -2.04 -2.04 -0.78", "Si -2.04 0.78 2.04", "Si 0.80 -2.05 2.05", "Si -0.76 2.18 -2.18", "Si 2.18 -0.76 -2.18", "Si 2.18 2.18 0.76"]}, {"method": "HSE06, with r²SCAN's change to the finer mesh in its energy", "charge": -1, "stable_for_fermi_levels_eV": null, "net_spin_μB": 0, "structure": "One S lies on a 4-fold site of Si, with 3 Si at 2.39 to 2.41 Å and 1 In at 2.66 Å. One In lies on a 4-fold site of Si, with 3 Si at 2.52 Å and 1 S at 2.66 Å. Those two atoms are 2.66 Å apart.", "energy_eV": {"HSE06": -5228.951}, "of_which_Kumagai_Oba_correction_eV": 0.041}], "search": {"charges_tried": [-3, -2, -1, 0, 1, 2, 3], "r2SCAN_relaxations_in_the_small_cell": 400, "r2SCAN_relaxations_in_the_main_cell": 20, "HSE06_relaxations": 3}, "host_crystal": {"lattice": "relaxed in r²SCAN", "primitive_cell_Å": ["0.0000 2.7221 -2.7221", "-2.7221 -2.7221 0.0000", "0.0000 2.7221 2.7221"], "atoms_Å": ["Si -2.0415 0.6805 -2.0416", "Si -0.6805 2.0416 2.0416"], "static_permittivity_in_r2SCAN_xx_yy_zz": [11.7, 11.7, 11.7], "supercells": {"small": {"atoms": 64, "nearest_image_Å": 10.9}, "main": {"atoms": 216, "nearest_image_Å": 16.3, "matrix": [[-3, -6, -3], [-3, 0, 3], [-3, 0, -3]], "k_point": [0.23, -0.23, -0.25]}, "large": {"atoms": 512, "nearest_image_Å": 21.8}}}, "run_times": ["search of many r²SCAN relaxations, four at a time, in the small cell, 11 runs (64 atoms): 547 to 1,161 s each on 16 vCPUs (AMD EPYC).", "r²SCAN relaxation, in the main cell, 24 runs: 70 to 703 s each on 8 vCPUs (AMD EPYC, Intel Xeon).", "HSE06 band edges, in the primitive cell (2 atoms): 7 s on 32 vCPUs (AMD EPYC).", "r²SCAN band edges, in the primitive cell, 2 runs (2 atoms): 6 to 14 s each on 32 vCPUs (AMD EPYC).", "HSE06 relaxation, in the main cell, 4 runs: 7 to 16 s each on one H100.", "r²SCAN single point, in the main cell on 2×2×2 k-points, 13 runs: 87 to 313 s each on 16 vCPUs (AMD EPYC).", "r²SCAN single point, in the main cell, 3 runs: 64 to 132 s each on 8 vCPUs (AMD EPYC).", "r²SCAN relaxation, in the large cell: 113 s on 32 vCPUs (AMD EPYC).", "r²SCAN relaxation, in the large cell, 3 runs: 10 to 18 s each on one H100."]}